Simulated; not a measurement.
{"material": "P-6m2 LiPd(10-10) on P-6m2 NbN(10-10)", "family": "joints between two conductors", "design": {"substrate": "NbN P-6m2", "film": "LiPd", "fit": 1}, "method": "One abrupt interface between two stoichiometric slabs in vacuum, at 0 K, with the film strained to the substrate. Indices are on the axes of each space group's standard setting. Each crystal was relaxed beforehand in r²SCAN+rVV10 in VASP. The learned potential PET-MAD ranked its faces and endings, and with D3 chose the arrangement, and but for magnetic metals and some other magnets set the film's thinning and inner displacements and each slab's far face, which DFT holds as they are. r²SCAN+rVV10 in our DFT code (PAW, 480 eV, dipole correction) relaxed up to 6 Å on each side of the interface, and the same atoms of each slab alone, for up to three pairs of endings. The values are those of the pair with the highest work of separation less the cost of its two cuts, which is the potential's less what the bare slabs gain in DFT.", "check_against_measurements": {"summary": "The works were compared with published values for 30 pairs. The 6 pairs of solid elements, whose values rest on estimated surface energies, were 0.27 J/m² off (root mean square), but the 24 of a metal on a carbide, nitride or boride, mostly measured as liquid drops and then raised by 28% (the median by which the solid metals' calculated surface energies exceed their liquids' measured surface tensions), were 1.3 J/m² too high on average, and their differences hardly beat predicting none (1.15 against 1.26 J/m²). The work functions of 41 faces, nearly all of elements, were 0.31 eV off, and 0.11 eV too low on average. Works between other compounds, and the distance, are unchecked. About a fifth of the library was added after this comparison: most of its magnets, ordered alloys and semimetals, every crystal of over 24 atoms, and those with Pr, Nd or a noble gas.", "properties": {"work of separation": {"bar": "missed, with an error in a change of 1.18 J/m², against a bar of 0.45 and 1.44 for predicting no change", "least_change_taken_as_resolved": "1.45 J/m²"}, "contact potential": {"bar": "missed, with an error in a change of 0.41 eV, against a bar of 0.30 and 0.82 for predicting no change", "least_change_taken_as_resolved": "0.45 eV"}}}, "warnings": ["Nothing tests how far the two crystals would react in time, or whether this interface could be grown. Other faces, endings or oxygen contents can give very different values."], "caution": "Some of these results are doubtful; see the notes after them.", "substrate": {"formula": "NbN", "space_group": "P-6m2", "lattice_lengths_A": [2.948, 2.948, 2.873], "face": "(10-10)", "cells_in_the_ending": 1, "outer_planes_before_relaxing": "N, Nb at 0.9 Å, N at 2.6 Å", "on_the_relaxed_bare_face": "each element's outermost atom lies at a depth of 0.0 Å for N and 0.6 Å for Nb", "bare_work_function_eV": 5.53}, "film": {"formula": "LiPd", "space_group": "P-6m2", "lattice_lengths_A": [2.76, 2.76, 4.127], "face": "(10-10)", "cells_in_the_ending": 1, "outer_planes_before_relaxing": "Pd, Li at 0.8 Å, Pd at 2.4 Å", "on_the_relaxed_bare_face": "each element's outermost atom lies at a depth of 0.0 Å for Li and 1.0 Å for Pd", "note": "The lattice lengths are the unstrained crystal's, and the bare levels the strained film's.", "bare_work_function_eV": 3.15}, "fit": "3 cells of LiPd(10-10) on 4 of NbN(10-10), with [0001] along [1-213], in 33.9 Å² and 70 atoms; the film is strained by +0.9% and −1.7% in the plane and +0.6% along its normal", "values": {"work_of_separation_J_per_m2": 2.0, "shortest_distance_across_A": 2.08, "contact_potential_eV": -2.38}, "standard_errors": {}, "definitions": {"work_of_separation_J_per_m2": "The energy to part the interface into two relaxed slabs, with the film still strained.", "shortest_distance_across_A": "The shortest distance between an atom of the substrate and one of the film.", "contact_potential_eV": "The film's work function less the substrate's, on the bare faces that join."}, "search": ["the learned potential PET-MAD, with D3's dispersion, relaxed 32 placings, and has a work of separation of 2.17 J/m² for this one", "NbN ends, before relaxing and in one cell of its face, in N, Nb at 0.9 Å, N at 2.6 Å", "LiPd ends, before relaxing and in one cell of its face, in Pd, Li at 0.8 Å, Pd at 2.4 Å"], "other_endings": [], "bonding": "shortest distance across 2.08 Å (Li–N, the film's atom first); contacts within 1.17 times their covalent radii and 0.7 Å of both atoms' shortest: Li–N 5.9 per nm² at 2.08–2.30 Å, Pd–N 8.9 per nm² at 2.19–2.21 Å, Pd–Nb 3.0 per nm² at 2.85 Å, Li–Nb 5.9 per nm² at 2.92–2.98 Å", "structure": {"cell_A": [[2.873, 2.948, 0.0], [-5.746, 5.896, 0.0], [0.0, 0.0, 38.4]], "symbols": "Nb N Nb N Nb N Nb N Nb N Nb N Nb N Nb N Nb N Nb N Nb N Nb N Nb N Nb N Nb N Nb N Nb N Nb N Nb N Nb N Li Pd Li Pd Li Pd Li Pd Li Pd Li Pd Li Pd Li Pd Li Pd Li Pd Li Pd Li Pd Li Pd Li Pd Li Pd", "substrate_atoms": 40, "positions_from_the_learned_potential_A": [[-2.87, 5.89, 7.69], [-1.44, 4.42, 8.53], [-2.87, 4.42, 10.22], [-1.44, 2.95, 11.08], [-2.87, 5.9, 12.78], [-1.44, 4.42, 13.63], [-2.87, 4.42, 15.34], [-1.44, 2.94, 16.18], [-2.86, 2.96, 17.91], [-1.41, 4.45, 18.56], [-2.87, 8.84, 7.69], [-1.44, 7.37, 8.53], [-2.87, 7.37, 10.22], [-1.44, 5.9, 11.08], [-2.87, 8.84, 12.78], [-4.31, 4.42, 13.63], [-2.87, 7.37, 15.34], [-1.44, 5.9, 16.17], [-2.87, 5.87, 17.91], [-1.43, 7.34, 18.64], [-0.0, 2.95, 7.69], [-4.31, 7.37, 8.53], [-0.0, 1.47, 10.22], [-4.31, 5.9, 11.08], [0.0, 2.95, 12.78], [1.44, 1.47, 13.63], [0.0, 1.47, 15.35], [-4.31, 5.9, 16.19], [-5.74, 5.9, 17.94], [-4.31, 7.37, 18.65], [-0.0, 5.89, 7.69], [1.43, 4.42, 8.53], [-0.0, 4.42, 10.22], [1.43, 2.95, 11.08], [-0.0, 5.9, 12.78], [-1.44, 1.47, 13.63], [0.0, 4.42, 15.34], [1.44, 2.95, 16.19], [-0.01, 2.95, 17.91], [1.41, 4.42, 18.65], [-0.15, 5.64, 30.71], [-0.62, 3.18, 29.74], [0.81, 4.66, 28.22], [-1.58, 4.16, 27.37], [-0.15, 5.64, 25.8], [-0.64, 3.18, 25.05], [0.66, 4.52, 23.14], [-1.75, 4.0, 22.72], [1.21, 3.1, 20.5], [-1.3, 2.49, 20.57], [-2.06, 7.61, 30.71], [-2.54, 5.15, 29.74], [-1.1, 6.62, 28.22], [-3.5, 6.13, 27.37], [-2.07, 7.6, 25.8], [-2.55, 5.13, 25.04], [-1.26, 6.47, 23.11], [-3.66, 5.96, 22.78], [-0.87, 4.94, 20.47], [-3.25, 4.51, 20.56], [1.77, 3.68, 30.71], [-4.45, 7.11, 29.74], [-3.02, 8.59, 28.22], [0.33, 2.2, 27.37], [1.76, 3.67, 25.8], [-4.47, 7.1, 25.06], [-3.16, 8.44, 23.17], [0.15, 2.05, 22.79], [-2.68, 7.11, 20.46], [-4.99, 6.61, 20.62]], "relaxed_positions_A": [[-2.87, 5.89, 7.69], [-1.44, 4.42, 8.53], [-2.87, 4.42, 10.22], [-1.44, 2.95, 11.08], [-2.87, 5.9, 12.78], [-1.44, 4.42, 13.63], [-2.87, 4.43, 15.34], [-1.43, 2.95, 16.18], [-2.86, 2.96, 17.9], [-1.4, 4.45, 18.55], [-2.87, 8.84, 7.69], [-1.44, 7.37, 8.53], [-2.87, 7.37, 10.22], [-1.44, 5.9, 11.08], [-2.87, 8.84, 12.78], [-4.31, 4.42, 13.63], [-2.87, 7.37, 15.34], [-1.43, 5.9, 16.18], [-2.87, 5.89, 17.9], [-1.43, 7.35, 18.6], [-0.0, 2.95, 7.69], [-4.31, 7.37, 8.53], [-0.0, 1.47, 10.22], [-4.31, 5.9, 11.08], [0.0, 2.95, 12.78], [1.44, 1.47, 13.63], [0.0, 1.48, 15.34], [-4.31, 5.9, 16.2], [-5.74, 5.9, 17.92], [-4.3, 7.38, 18.6], [-0.0, 5.89, 7.69], [1.43, 4.42, 8.53], [-0.0, 4.42, 10.22], [1.43, 2.95, 11.08], [0.0, 5.9, 12.78], [-1.44, 1.47, 13.63], [0.0, 4.42, 15.34], [1.44, 2.95, 16.19], [-0.0, 2.95, 17.9], [1.43, 4.42, 18.6], [-0.21, 5.58, 30.78], [-0.69, 3.12, 29.81], [0.75, 4.59, 28.29], [-1.65, 4.1, 27.44], [-0.21, 5.57, 25.87], [-0.7, 3.12, 25.09], [0.62, 4.49, 23.22], [-1.78, 3.97, 22.73], [1.22, 3.11, 20.61], [-1.27, 2.5, 20.53], [-2.13, 7.54, 30.78], [-2.6, 5.09, 29.81], [-1.17, 6.56, 28.29], [-3.56, 6.07, 27.44], [-2.13, 7.54, 25.87], [-2.6, 5.07, 25.08], [-1.29, 6.45, 23.17], [-3.7, 5.92, 22.8], [-0.84, 4.95, 20.49], [-3.22, 4.52, 20.51], [1.7, 3.61, 30.78], [-4.52, 7.05, 29.81], [-3.08, 8.52, 28.29], [0.27, 2.13, 27.44], [1.7, 3.61, 25.87], [-4.53, 7.04, 25.09], [-3.2, 8.41, 23.22], [0.12, 2.01, 22.81], [-2.65, 7.11, 20.54], [-4.97, 6.63, 20.57]], "largest_force_eV_per_A": 0.022}, "notes_on_the_results": {"warnings": ["Alone, the slab of LiPd has rearranged, moving an atom of Li by 2.3 Å. Its bare levels are that slab's, and the work is measured against it."]}, "run_times": ["structure search with the learned potential PET-MAD and D3 (70 atoms): 141 s on 16 vCPUs (AMD EPYC).", "r²SCAN+rVV10 relaxation of a slab in our DFT code, 3 runs (30 to 70 atoms): 46 to 127 s each on 16 vCPUs (AMD EPYC, Intel Xeon).", "r²SCAN+rVV10 single point of a slab in our DFT code, 3 runs (30 to 70 atoms): 34 to 82 s each on 16 vCPUs (AMD EPYC, Intel Xeon)."]}